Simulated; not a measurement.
{"formula": "KAl2VO6", "space_group": "C2/c", "property": "relaxed structure and formation energy", "method": {"name": "r²SCAN", "program": "dft", "known_error": "On oxides and halides in our tests, it missed measured formation enthalpies by 0.07 eV per atom and volumes by 1% on average. Its competing phases and elements may have used any of our builds. Put on one zero, their energies agreed within 0.13 meV per atom in nine of ten, but about one magnetic run in fifty ended in another state."}, "notes": ["A learned potential took the relaxation's first steps, and DFT finished it. No distortion of lower symmetry was looked for, except any that an order of spins or orbitals brings, so the crystal may be unstable against one.", "The hull is built from a list of measured and predicted phases of these elements, in the same method. Most of those were relaxed by a learned potential and then loosely by DFT, which in a few left the potential's cell as it was.", "In our tests the cohesive energies of 22 transition metals missed by 0.4 eV per atom on average, and a compound carries its elements' errors in proportion.", "A label such as O1 counts that element's sites, in the structure's order.", "The formation energy is relative to bcc K, fcc Al, bcc V and O₂ molecules.", "Our list of phases has no other structure of this formula, so none was compared.", "In a chromate or an alkali metal's vanadate, the gap in r²SCAN can be too wide, as four were by 15 to 23% in our tests."], "structure": {"cell": {"a": 8.626, "b": 11.386, "c": 5.99, "beta": 112.55}, "sites": [["K", "4e", 0, 0.1012, 0.25], ["Al", "8f", 0.1219, 0.4284, 0.1517], ["V", "4e", 0, 0.7982, 0.25], ["O", "8f", 0.0732, 0.2826, 0.0085], ["O", "8f", 0.1195, 0.4569, 0.4472], ["O", "8f", 0.1502, 0.1075, 0.7344]], "relaxed_in": "r²SCAN", "before_relaxation": {"source": "a calculated one from the Alexandria database", "space_group": "C2/c", "cell": {"a": 8.733, "b": 11.556, "c": 6.063, "beta": 112.37}, "sites": [["K", "4e", 0, 0.1014, 0.25], ["Al", "8f", 0.1215, 0.4289, 0.1512], ["V", "4e", 0, 0.7976, 0.25], ["O", "8f", 0.072, 0.2835, 0.0098], ["O", "8f", 0.119, 0.4578, 0.4457], ["O", "8f", 0.1515, 0.1074, 0.7352]]}}, "values": {"formation_energy_eV_per_atom": -2.866, "energy_above_hull_meV_per_atom": 60, "cohesive_energy_eV_per_atom": 5.84, "band_gap_eV": 3.37, "gap_is_direct": false, "least_direct_gap_eV": 3.41, "density_g_per_cm3": 2.93, "volume_Å3_per_atom": 13.58, "magnetic_order": "none", "dimensions_of_bonding": 3, "is_polar": false, "nearest_neighbours_Å": {"V–O": 1.7, "Al–O": 1.79, "K–O": 2.69}, "neighbours": {"K": "8 O (2 at 2.69, 4 at 2.73 and 2 at 3.15 Å) [2 more O at 3.78 Å]", "Al": "5 O at 1.79 to 1.96 Å [AlO₅ trigonal bipyramid]", "V": "4 O (2 at 1.70 and 2 at 1.71 Å) [VO₄ tetrahedron, angles 102 to 115°]", "O1": "1 V at 1.70 Å, 1 Al at 1.84 Å (V–O–Al 148°) and 1 K at 2.73 Å", "O2": "3 Al (1 at 1.79, 1 at 1.81 and 1 at 1.96 Å) and 1 K at 3.15 Å", "O3": "1 V at 1.71 Å, 1 Al at 1.86 Å (V–O–Al 146°) and 2 K at 2.69 and 2.73 Å"}, "shortest_distances_of_other_pairs_Å": {"Al–Al": 2.73, "K–V": 3.21, "Al–V": 3.41, "K–Al": 3.66, "K–K": 3.78}, "lowest_mixture_of_other_formulas": [{"formula": "Al2O3", "space_group": "R-3c", "share_of_atoms": 0.5, "formation_energy_eV_per_atom": -3.308, "structure_is_from": "the Materials Project"}, {"formula": "KVO3", "space_group": "Pbcm", "share_of_atoms": 0.5, "formation_energy_eV_per_atom": -2.543, "structure_is_from": "the Materials Project"}], "energy_above_that_mixture_meV_per_atom": 60}, "notes_on_the_results": {"notes": ["Through its 5 O, Al shares edges with 2 Al, and corners with 2 Al (Al–O–Al 143°) and 2 V. Through its 4 O, V shares corners with 4 Al. That count leaves out K.", "No moments survive from a start with parallel spins.", "The band gap is indirect, from a point near k = (0.35, 0.02, −0.27) to the zone-boundary point k = (0, 1, 0). The least direct gap lies at the zone-boundary point k = (0, 1, 0). Here k is in the reciprocal axes of the conventional cell."]}, "run_times": {"relaxation_and_ground_state": ["The learned potential PET-OMat, first guess at the structure, which DFT may not use (20 atoms): 6 s on 4 vCPUs (AMD EPYC).", "r²SCAN single point (20 atoms, 36 k-points, spin-polarised): 22 s on 4 vCPUs (Intel Xeon).", "r²SCAN single point (20 atoms, 175 k-points): 6 s on 16 vCPUs (AMD EPYC).", "r²SCAN relaxation (20 atoms, 36 k-points, 6 steps): 5 s on 16 vCPUs (AMD EPYC).", "r²SCAN single point with band energies, 3 runs (20 atoms, 36 k-points): from 8 s (bands at 92 k-points) to 12 s (bands at 30 k-points) on 16 vCPUs (Intel Xeon), summing to 30 s.", "Together these used 13 vCPU-minutes."]}}